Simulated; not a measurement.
{"formula": "NpNBr", "space_group": "R-3m", "property": "band gap", "method": {"name": "HSE06, without phonons or spin–orbit coupling", "program": "dft", "known_error": "We have no test on such magnets, and in our tests on four magnetic dioxides of actinides HSE06 missed the measured gap by 0.3 eV on average."}, "notes": ["Whether the gap is direct is judged in the zone of the magnetic cell, which is twice as large as the crystal's primitive cell and folds its bands.", "HSE06 with spin–orbit coupling isn't set up here for magnets.", "Spin–orbit coupling, which is left out, splits a partly filled f shell, and may change this gap markedly.", "The remaining notes are on the crystal's structure and ground state.", "A partly filled 5f shell has several states in r²SCAN, and a calculation can end in one that is up to 0.1 eV per atom above the lowest, with another gap and another ranking of the magnetic orders.", "The ground state's moments on neptunium are the spins alone, without the orbital moments that spin–orbit coupling brings. The real moments on neptunium, and their order, may be quite different, or they may vanish.", "r²SCAN puts the filled 5f levels of neptunium too high and the empty ones too low, so the real gap may be much wider than r²SCAN's, as it was by 1.5 to 2 eV in our tests of three dioxides.", "The ground state's two gaps alone don't show whether spin–orbit coupling has inverted the bands.", "r²SCAN+rVV10 can choose the wrong magnetic order, or give one to a crystal that really has none."], "caution": "The crystal's structure or ground state is in some doubt; see the notes after the results.", "values": {"band_gap_eV": 1.8, "gap_type": "direct", "least_direct_gap_eV": 1.8, "band_gap_with_spin_orbit_eV": null}, "structure": {"cell": {"a": 3.854, "c": 29.952}, "sites": [["Np", "6c", 0, 0, 0.1195], ["N", "6c", 0, 0, 0.1954], ["Br", "6c", 0, 0, 0.3852]], "relaxed_in": "r²SCAN+rVV10", "starting_structure": "a calculated one from the Alexandria database"}, "ground_state": {"method": "r²SCAN+rVV10", "program": "dft", "energy_above_hull_meV_per_atom": 48, "band_gap_eV": 0.3, "band_gap_with_spin_orbit_eV": 0.47, "magnetic_order": "antiferromagnetic"}, "notes_on_the_results": {"notes": ["The remaining notes are on the crystal's structure and ground state.", "The crystal lies 48 meV per atom above another structure of this formula, one built by analogy with a form of UNBr, in space group P4/nmm.", "A distortion to a lower symmetry strains the crystal by up to 1.3% and shifts atoms by up to 0.05 Å, which is averaged out in the structure that is given."]}, "run_times": {"this_property": ["HSE06 single point with band energies, 2 runs (12 atoms, 36 k-points, bands at 5 k-points, spin-polarised): 8.9 to 10 min each on 16 vCPUs (Intel Xeon).", "PBEsol+U single point, with its SCF unconverged (12 atoms, 16 k-points, spin-polarised): 32 s on 4 vCPUs (Intel Xeon).", "PBEsol+U single point, 2 runs (12 atoms, 16 k-points, spin-polarised): 14 s to 2.2 min each on 4 vCPUs (Intel Xeon).", "PBEsol+U search for the lowest filling of the orbitals (12 atoms, 16 k-points, spin-polarised, light settings): 7.3 min on 4 vCPUs (Intel Xeon).", "Together these used 5.7 vCPU-hours."]}}